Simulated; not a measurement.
{"formula": "EuMgCdAs2", "space_group": "P3m1", "property": "magnetic ground state among collinear orders", "method": {"name": "r²SCAN", "program": "dft", "known_error": "On compounds whose moments are Eu's in our tests, it told rightly whether a magnet has a net moment or is an antiferromagnet in 40 of 65, gave a net moment to 25 of the 51 antiferromagnets, and gave moments to all 6 that have no magnetic order. Its competing phases and elements may have used any of our builds. Put on one zero, their energies agreed within 0.13 meV per atom in nine of ten, but about one magnetic run in fifty ended in another state."}, "notes": ["The moments are spins alone, and a site's is that within a sphere whose radius is about 0.4 of its atom's shortest bond.", "A label such as As2 counts that element's sites, in the structure's order.", "The polarisation is averaged over about 0.1 eV.", "r²SCAN can make the volume of a compound of divalent Eu 5% too small.", "r²SCAN can choose the wrong magnetic order in a metal."], "caution": "Some of these results are doubtful; see the notes after them.", "structure": {"cell": {"a": 4.423, "c": 7.267}, "sites": [["Eu", "1a", 0, 0, 0], ["Mg", "1b", "1/3", "2/3", 0.372], ["Cd", "1c", "2/3", "1/3", 0.6345], ["As", "1b", "1/3", "2/3", 0.7532], ["As", "1c", "2/3", "1/3", 0.2537]], "relaxed_in": "r²SCAN", "starting_structure": "a calculated one from the Open Quantum Materials Database"}, "values": {"magnetic_order": "ferromagnetic", "kind_of_order_is_decided_in_this_method": false, "net_moment_μB_per_formula_unit": 7.0, "magnetisation_T": 0.66, "site_moments_μB": {"Eu": 6.87, "As2": -0.03}, "spin_polarisation_at_fermi_level_percent": 96, "list_of_orders": [{"order": "parallel spins", "energy_meV_per_magnetic_atom": 0}, {"order": "spins opposed in none of the Eu–Eu pairs at 4.42 Å and all at 7.27 Å", "energy_meV_per_magnetic_atom": 0.9}, {"order": "spins opposed in 2/3 of the Eu–Eu pairs at 4.42 Å and none at 7.27 Å", "energy_meV_per_magnetic_atom": 9.3}, {"order": "spins opposed in 2/3 of the Eu–Eu pairs at 4.42 Å and half at 7.27 Å", "energy_meV_per_magnetic_atom": 9.4}]}, "ground_state": {"method": "r²SCAN", "program": "dft", "energy_above_hull_meV_per_atom": 0}, "notes_on_the_results": {"notes": ["By their coarse meshes of k-points, the list's energies can be several meV off.", "The magnetic order is undecided, since the lowest states are too close to rank with confidence. One of them has opposed spins and no net moment, and the values are for another.", "This is the lowest state found from five collinear starts. The list's distances and energies, per Eu, are from rougher runs with fewer k-points, on the structure relaxed from parallel spins. With the full k-points, and relaxed only where that promised a gain, the best other state lies 0.6 meV per Eu higher. The list leaves out further states, from +9.5 up.", "It isn't a half-metal: the minority spin has a gap of 1.26 eV, but the bands that touch have opposite spins. r²SCAN puts europium's filled 4f states too high, which often closes a gap, and then makes its magnetic order and spin polarisation unreliable. In that functional the crystal's electrons nearly fill whole bands, so the real one may well be a semiconductor."]}}